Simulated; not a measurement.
{"formula": "RaMoO4", "space_group": "I4_1/a", "property": "refractive index and optical absorption", "method": {"name": "r²SCAN by independent particles, moved to HSE06's gap, without excitons, local fields, phonons or spin–orbit coupling", "program": "dft", "known_error": "In our tests on 54 crystals with direct gaps over 1.2 eV, it missed the refractive index measured below the gap by 3% on average, while Abbe numbers were about a quarter too high, and absorption near the edge was often only half the measured."}, "notes": ["The onsets share the error of HSE06's gap. In our tests on 35 oxides of early transition metals to which it gave over 4 eV, HSE06's gap was always wider than the measured one, mostly an edge of absorption, by 1.0 eV on average.", "The remaining notes are on the crystal's structure and ground state.", "Nearly all the compounds of Ra from which the hull is built are copies of like elements' compounds, so a missing competing phase is likelier than usual.", "In a wide-gap oxide of Ti, V, Nb, Ta, Mo or W, the gap in r²SCAN is typically 0 to 15% below the measured edge of absorption, by our tests."], "structure": {"origin_choice": 2, "cell": {"a": 5.707, "c": 13.19}, "sites": [["Ra", "4a", 0, 0.25, 0.125], ["Mo", "4b", 0, 0.25, 0.625], ["O", "16f", 0.1101, 0.0177, 0.7003]], "relaxed_in": "r²SCAN", "starting_structure": "a guess, made by putting other elements into another crystal's structure, with its cell estimated from like compounds, by learned potentials and a fit to DFT's volumes"}, "values": {"refractive_index_at_long_wavelengths": 1.92, "electronic_permittivity": 3.68, "refractive_index_at_589_nm": 1.96, "refractive_index_at_589_nm_by_polarisation": {"across c": 1.97, "along c": 1.94}, "birefringence_at_long_wavelengths": 0.027, "birefringence_at_589_nm": 0.029, "abbe_number": 34, "onset_of_direct_absorption_at_1_per_μm_eV": 5.8, "onset_above_band_gap_eV": 0.16, "onset_of_direct_absorption_at_10_per_μm_eV": 5.9, "direct_absorption_at_589_nm_per_μm": 0, "efficiency_of_an_ideal_solar_cell_0.5_μm_thick_by_direct_absorption_percent": 0.0}, "ground_state": {"method": "r²SCAN", "program": "dft", "energy_above_hull_meV_per_atom": 0, "magnetic_order": "none"}, "notes_on_the_results": {"notes": ["Every transition is moved up by 1.07 eV, which makes the least direct gap 5.64 eV, as in HSE06. That is also its band gap.", "The transition across r²SCAN's least direct gap, at Γ, is forbidden or nearly so: its Kane energy 2|p|²/m is under 0.01 eV. The first transition at that point whose mean Kane energy is 1 eV or more lies 0.35 eV higher.", "The polarisations' onsets lie close together: their spread, from where one reaches 1 per μm to where all do, is 0.01 eV.", "Up to 13 eV, the mean ε₂, smoothed by 0.1 eV, has peaks of 7.9 at 6.3 eV, 7.4 at 9.3 eV and 4.5 at 11.1 eV."]}, "run_times": {"this_property": ["HSE06 single point with band energies (12 atoms, 32 k-points, bands at 4 k-points): 29 s on 16 vCPUs (Intel Xeon).", "r²SCAN single point with independent-particle optics, 2 runs (12 atoms, 75 k-points): 24 s (1 k-point for the optics, 47 empty bands) and 3.9 min (63 empty bands, k·p interpolation between the k-points) on 4 vCPUs (Intel Xeon).", "Together these used 25 vCPU-minutes."]}}